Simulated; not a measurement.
{"formula": "BaZr2F11", "space_group": "Ibam", "property": "electric field gradients and quadrupole couplings", "method": {"name": "r²SCAN", "program": "dft", "known_error": "In our tests on 74 crystals, none a known magnet or with a U, 83 quadrupole couplings lay typically 10% from the measured ones, but small ones can be far off, and in four salts with nearly degenerate d orbitals Fe's Mössbauer splittings were mostly 1.6 to 3 times too large."}, "notes": ["The gradients are for atoms at rest. Vzz is the tensor's principal value of largest size. A coupling is the size of eQVzz/h, for the isotope's tabulated quadrupole moment Q (Stone, IAEA, INDC(NDS)-0833, 2021). A site's number counts its element's sites in the structure's order.", "The gradients are those of the magnetic state, whose order, uneven filling of the orbitals or slight distortion can give a site a gradient or an asymmetry that the structure's symmetry forbids. Where it makes a site's atoms differ, the largest is given. An NQR line leaves out the hyperfine field of that order, which would split it.", "The remaining notes are on the crystal's structure and ground state.", "r²SCAN can give a metal moments that are too large, or that the real one lacks, and can choose the wrong order."], "caution": "Some of these results are doubtful; see the notes after them.", "structure": {"cell": {"a": 7.89, "b": 10.523, "c": 12.088}, "sites": [["Ba", "4a", 0, 0, 0.25], ["Zr", "8j", 0.1293, 0.3235, 0], ["F", "4d", 0.5, 0, 0], ["F", "8j", 0.132, 0.7188, 0], ["F", "16k", 0.1027, 0.1921, 0.1221], ["F", "16k", 0.2465, 0.0832, 0.381]], "relaxed_in": "r²SCAN", "starting_structure": "a calculated one from the Alexandria database"}, "values": {"sites": {"Ba": {"Vzz_1e21_V_per_m2": -0.67, "asymmetry": 0.41, "Vzz_axis": "along c", "isotope": "137Ba", "quadrupole_coupling_size_MHz": 3.83, "highest_NQR_line_MHz": 1.97}, "Zr": {"Vzz_1e21_V_per_m2": 10.1, "asymmetry": 0.64, "isotope": "91Zr", "quadrupole_coupling_size_MHz": 43.0, "highest_NQR_line_MHz": 12.1}, "F1": {"Vzz_1e21_V_per_m2": 8.53, "asymmetry": 0.04}, "F2": {"Vzz_1e21_V_per_m2": 7.16, "asymmetry": 0.2}, "F3": {"Vzz_1e21_V_per_m2": -5.1, "asymmetry": 0.52}, "F4": {"Vzz_1e21_V_per_m2": 3.79, "asymmetry": 0.41}}}, "ground_state": {"method": "r²SCAN", "program": "dft", "energy_above_hull_meV_per_atom": 106, "magnetic_order": "ferromagnetic", "kind_of_order_is_decided_in_this_method": false}, "notes_on_the_results": {"notes": ["At Zr, F1, F2, F3 and F4, a coarser mesh of k-points may change the gradient by up to a quarter, or by 0.04 × 10²¹ V/m² where it is small.", "The remaining notes are on the crystal's structure and ground state.", "The magnetic order is undecided, since a rougher run with opposed spins, which are slight within the atomic spheres, ended near or below parallel spins and wasn't followed up.", "The ground state's Fermi level lies about 0.1 eV below a gap of about 6.8 eV, with 2 holes between them for every 28 atoms. The crystal's carriers and moments are those of holes in its anions' p bands. A functional without exact exchange spreads such holes too far, and so can a hybrid on the same symmetric structure. A real crystal would probably trap them, on single anions or in bonds between two, and not be a magnetic metal."]}, "run_times": {"this_property": ["r²SCAN single point with electric field gradients, 2 runs (28 atoms, spin-polarised): 43 s (144 k-points) and 86 s (256 k-points) on 16 vCPUs (AMD EPYC)."]}}